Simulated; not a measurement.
{"series": "Core levels of the products of the adsorption of the compounds MCl4 on amorphous HfO₂ with 6.7 OH per nm²", "what_changes": "the central atom M", "about": "These values are gathered from the members' own records, and the series may have further members that aren't given here. A pair of members is compared in the methods that have both. The methods disagree on it if two put it in opposite orders, each by more than any stated margin, and it's otherwise too close to tell if one is within that margin. Signs are counted likewise. A percentage is null where the mean size is within the margin. Agreement between methods doesn't show that they're right.", "quantities": [{"quantity": "shift of the named atom's line from the free molecule's, in eV", "methods_and_checks": ["Plane-wave PAW DFT in VASP 6.6.1, as the difference of total energies with and without a core hole, corrected on a surface for the hole's periodic images. Each functional takes the same structure, which r²SCAN+rVV10 in our DFT code relaxed, mostly from a learned potential's proposal. Each element's binding energies are tied to one measured line, so the functionals' agreement on their size shows little, and it's their changes between members that test them. The runs have a frozen core, and on our test molecules r²SCAN's 2p shifts of Al, Si, P and S were on average 6 to 7% larger than all-electron PySCF's, by up to 0.6 eV, and some metals' were off by as large a share or more. A small shift whose initial- and final-state parts nearly cancel can be off by a larger one. A member with unlike atoms of an element gives the sort that its note names. Unless the quantity names an element, that atom can be of another element from one member to the next, as the one that binds comes first. Outside metals each face has its own zero, its vacuum level, so a change of binding energy between faces includes that of their potentials, and spectra wouldn't show it as it stands. Members can differ in their site and coverage, and their own records have the known errors."], "members": [{"member": "SiCl4", "note": "2p3/2 of Si in Cl3Si, bonded to 3 Cl, and to O of the surface; counted from free SiCl4's Si bonded to 4 Cl; its sort is unchecked against measurements", "r²SCAN": -2.17, "HSE06": -2.16, "PBEsol": -2.22}, {"member": "GeCl4", "note": "3d5/2 of Ge in Cl3Ge, bonded to 3 Cl, and to O of the surface; counted from free GeCl4's Ge bonded to 4 Cl; its sort is unchecked against measurements", "r²SCAN": -2.12, "HSE06": -2.06, "PBEsol": -2.14}], "agreement": {"margin": 0.1, "all methods": {"on_each_member's_sign": {"agree": 2, "disagree": 0}, "on_each_pair's_order": {"agree": 0, "disagree": 0, "too_close_to_tell": 1}}, "HSE06 against r²SCAN": {"on_each_member's_sign": {"agree": 2, "disagree": 0}, "on_each_pair's_order": {"agree": 0, "disagree": 0, "too_close_to_tell": 1}, "mean_difference": 0.035, "mean_absolute_difference_as_percent_of_the_mean_size": 1.6, "mean_absolute_difference_in_changes_between_members_as_percent_of_their_mean_size": null}, "PBEsol against r²SCAN": {"on_each_member's_sign": {"agree": 2, "disagree": 0}, "on_each_pair's_order": {"agree": 0, "disagree": 0, "too_close_to_tell": 1}, "mean_difference": -0.035, "mean_absolute_difference_as_percent_of_the_mean_size": 1.6, "mean_absolute_difference_in_changes_between_members_as_percent_of_their_mean_size": null}}}, {"quantity": "Cl 2p3/2 binding energy from the clean face's vacuum level, in eV", "methods_and_checks": ["Plane-wave PAW DFT in VASP 6.6.1, as the difference of total energies with and without a core hole, corrected on a surface for the hole's periodic images. Each functional takes the same structure, which r²SCAN+rVV10 in our DFT code relaxed, mostly from a learned potential's proposal. Each element's binding energies are tied to one measured line, so the functionals' agreement on their size shows little, and it's their changes between members that test them. The runs have a frozen core, and on our test molecules r²SCAN's 2p shifts of Al, Si, P and S were on average 6 to 7% larger than all-electron PySCF's, by up to 0.6 eV, and some metals' were off by as large a share or more. A small shift whose initial- and final-state parts nearly cancel can be off by a larger one. A member with unlike atoms of an element gives the sort that its note names. Unless the quantity names an element, that atom can be of another element from one member to the next, as the one that binds comes first. Outside metals each face has its own zero, its vacuum level, so a change of binding energy between faces includes that of their potentials, and spectra wouldn't show it as it stands. Members can differ in their site and coverage, and their own records have the known errors."], "members": [{"member": "SiCl4", "note": "2p3/2 of Cl, bonded to Hf of the surface; its sort is unchecked against measurements", "r²SCAN": 202.2, "HSE06": 202.2, "PBEsol": 202.23}, {"member": "GeCl4", "note": "2p3/2 of Cl, bonded to Hf of the surface; its sort is unchecked against measurements", "r²SCAN": 202.76, "HSE06": 202.8, "PBEsol": 202.79}], "agreement": {"margin": 0.1, "all methods": {"on_each_member's_sign": {"agree": 2, "disagree": 0}, "on_each_pair's_order": {"agree": 1, "disagree": 0}}, "HSE06 against r²SCAN": {"on_each_member's_sign": {"agree": 2, "disagree": 0}, "on_each_pair's_order": {"agree": 1, "disagree": 0}, "mean_difference": 0.02, "mean_absolute_difference_as_percent_of_the_mean_size": 0.0, "mean_absolute_difference_in_changes_between_members_as_percent_of_their_mean_size": 7.1}, "PBEsol against r²SCAN": {"on_each_member's_sign": {"agree": 2, "disagree": 0}, "on_each_pair's_order": {"agree": 1, "disagree": 0}, "mean_difference": 0.03, "mean_absolute_difference_as_percent_of_the_mean_size": 0.0, "mean_absolute_difference_in_changes_between_members_as_percent_of_their_mean_size": 0.0}}}, {"quantity": "shift from the substrate's own line, of a surface atom that the species has changed, in eV", "methods_and_checks": ["Plane-wave PAW DFT in VASP 6.6.1, as the difference of total energies with and without a core hole, corrected on a surface for the hole's periodic images. Each functional takes the same structure, which r²SCAN+rVV10 in our DFT code relaxed, mostly from a learned potential's proposal. Each element's binding energies are tied to one measured line, so the functionals' agreement on their size shows little, and it's their changes between members that test them. The runs have a frozen core, and on our test molecules r²SCAN's 2p shifts of Al, Si, P and S were on average 6 to 7% larger than all-electron PySCF's, by up to 0.6 eV, and some metals' were off by as large a share or more. A small shift whose initial- and final-state parts nearly cancel can be off by a larger one. A member with unlike atoms of an element gives the sort that its note names. Unless the quantity names an element, that atom can be of another element from one member to the next, as the one that binds comes first. Outside metals each face has its own zero, its vacuum level, so a change of binding energy between faces includes that of their potentials, and spectra wouldn't show it as it stands. Members can differ in their site and coverage, and their own records have the known errors."], "members": [{"member": "SiCl4", "note": "4f7/2 of surface Hf bonded to 6 O, and to Cl of the species; its sort is unchecked against measurements", "r²SCAN": 0.33, "HSE06": 0.35, "PBEsol": 0.3}, {"member": "GeCl4", "note": "4f7/2 of surface Hf bonded to 6 O, and to Cl of the species; its sort is unchecked against measurements", "r²SCAN": 0.89, "HSE06": 0.95, "PBEsol": 0.8}], "agreement": {"margin": 0.1, "all methods": {"on_each_member's_sign": {"agree": 2, "disagree": 0}, "on_each_pair's_order": {"agree": 1, "disagree": 0}}, "HSE06 against r²SCAN": {"on_each_member's_sign": {"agree": 2, "disagree": 0}, "on_each_pair's_order": {"agree": 1, "disagree": 0}, "mean_difference": 0.04, "mean_absolute_difference_as_percent_of_the_mean_size": 6.6, "mean_absolute_difference_in_changes_between_members_as_percent_of_their_mean_size": 7.1}, "PBEsol against r²SCAN": {"on_each_member's_sign": {"agree": 2, "disagree": 0}, "on_each_pair's_order": {"agree": 1, "disagree": 0}, "mean_difference": -0.06, "mean_absolute_difference_as_percent_of_the_mean_size": 9.8, "mean_absolute_difference_in_changes_between_members_as_percent_of_their_mean_size": 10.7}}}]}